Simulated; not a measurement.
{"formula": "K2PbCdCl6", "space_group": "P4mm", "property": "refractive index and optical absorption", "method": {"name": "r²SCAN with spin–orbit coupling, by independent particles, with the shift that would give HSE06's gap without the coupling, and without excitons, local fields or phonons", "program": "dft", "known_error": "In our tests it missed 15 measured gaps of compounds of Tl, Pb or Bi by 0.4 eV on average, mostly too low, and eight refractive indices were 4% too high."}, "notes": ["Each transition is smeared by 0.1 eV, which limits how well an onset is placed.", "In our tests on five halides of Tl or Pb, HSE06's gap with the coupling was 0.4 to 1.0 eV narrower than the measured one.", "The remaining notes are on the crystal's structure and ground state.", "Without spin–orbit coupling, the gap in r²SCAN+rVV10 of a halide of Tl or Pb is typically about 10% too narrow.", "With spin–orbit coupling a gap in r²SCAN+rVV10 is usually too narrow, so it needn't be nearer the real one than the gap without."], "structure": {"cell": {"a": 7.513, "c": 5.637}, "sites": [["K", "2c", 0.5, 0, 0], ["Pb", "1a", 0, 0, 0.4109], ["Cd", "1b", 0.5, 0.5, 0.4219], ["Cl", "1a", 0, 0, 0.9057], ["Cl", "1b", 0.5, 0.5, 0.868], ["Cl", "4d", 0.2619, 0.2619, 0.3373]], "relaxed_in": "r²SCAN+rVV10", "starting_structure": "a calculated one from the Alexandria database"}, "values": {"refractive_index_at_long_wavelengths": 1.81, "electronic_permittivity": 3.27, "refractive_index_at_589_nm": 1.88, "refractive_index_at_589_nm_by_polarisation": {"across c": 1.86, "along c": 1.93}, "birefringence_at_long_wavelengths": 0.036, "birefringence_at_589_nm": 0.068, "abbe_number": 13, "onset_of_direct_absorption_at_1_per_μm_eV": 3.3, "onset_above_band_gap_eV": 0.24, "onset_of_direct_absorption_at_10_per_μm_eV": 3.4, "direct_absorption_at_589_nm_per_μm": 0, "efficiency_of_an_ideal_solar_cell_0.5_μm_thick_by_direct_absorption_percent": 2.1}, "ground_state": {"method": "r²SCAN+rVV10", "program": "dft", "energy_above_hull_meV_per_atom": 103, "magnetic_order": "none"}, "notes_on_the_results": {"notes": ["Every transition is moved up by 0.40 eV, which without the coupling would make the least direct gap 4.09 eV, as in HSE06. The coupling narrows r²SCAN's least direct gap by 0.79 eV, to 2.90 eV, which the shift makes 3.30 eV. It narrows r²SCAN's band gap by 0.30 eV, and the same change turns the 3.36 eV in HSE06 into 3.06 eV.", "Up to 10 eV, the mean ε₂, smoothed by 0.1 eV, has peaks of 1.6 at 3.5 eV, 2.5 at 5.2 eV and 2.5 at 6.5 eV.", "Sunlight (AM1.5G) offers 1.5 mA/cm² above the band gap of 3.06 eV, of which a film 500 nm thick on a mirror, with no reflection at its front, absorbs 0.8 by direct transitions. With only the radiative loss of a perfect absorber with that gap, a film's efficiency would be 2.1%.", "Without the coupling, by the same functional and shift, absorption would reach 1 per μm at 4.09 eV, which is 0.73 eV above its band gap of 3.36 eV; the index at 589 nm would be 1.84; the Abbe number would be 18.7; a film's efficiency would be 0.0%."]}, "run_times": {"this_property": ["r²SCAN single point, 2 runs (10 atoms): 6 s (36 k-points) and 10 s (175 k-points) on 4 vCPUs (AMD EPYC).", "r²SCAN single point with band energies, 3 runs (10 atoms, 36 k-points): from 8 s (bands at 7 k-points) to 13 s (bands at 26 k-points) on 4 vCPUs (AMD EPYC), summing to 33 s.", "HSE06 single point with band energies (10 atoms, 36 k-points, bands at 5 k-points): 18 s on 16 vCPUs (Intel Xeon).", "r²SCAN+SOC single point with band energies (10 atoms, 36 k-points, with a search for the band edges over many further k-points): 9 s on 16 vCPUs (AMD EPYC).", "r²SCAN+SOC single point with independent-particle optics (10 atoms, 64 k-points, 4,096-point k-mesh for the optics, 206 bands): 4.5 min on 16 vCPUs (AMD EPYC).", "r²SCAN single point with independent-particle optics (10 atoms, 64 k-points, 4,096-point k-mesh for the optics, 103 bands): 67 s on 16 vCPUs (AMD EPYC).", "r²SCAN single point with independent-particle optics (10 atoms, 48 k-points, 12-point k-mesh for the optics, 103 bands, k·p interpolation between the k-points): 22 s on 4 vCPUs (AMD EPYC).", "Together these used 1.7 vCPU-hours."]}}